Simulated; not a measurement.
{"formula": "YbCoGe2", "space_group": "Cmcm", "property": "Raman spectrum", "method": {"name": "harmonic modes at Γ, from force constants by perturbation theory in r²SCAN", "program": "The DFT code, with our own scripts for the modes and their symmetries", "known_error": "In our tests on 8 metals, half of 23 measured Raman lines were met within 2.1%, but three were 13 to 15% off."}, "notes": ["Only a few kinds of bond are examined in naming a mode's motion, so it may also stretch others.", "The lines' areas aren't calculated.", "The k-points can move a metal's low modes far: in our tests a denser mesh raised one by half in one metal, and made a large imaginary one real in another.", "The values leave out spin–orbit coupling.", "The remaining notes are on the crystal's structure and ground state.", "r²SCAN binds trivalent Yb too weakly, by about 0.6 eV for each Yb atom beyond its usual error, and divalent YbCl₂ by 0.4, in our tests against measurement. It also puts Yb's filled 4f levels too high, which narrows the gap of a compound of divalent Yb or closes it. r²SCAN puts the magnetic metals Cr, Fe and Co too low in energy beside many of their compounds, so one that has been made can seem unstable, most of all where that element is among its competing phases."], "caution": "Some of these results are doubtful; see the notes after them.", "values": {"lines_allowed_by_symmetry": 12, "strongest_line_cm-1": null, "strongest_line_percent_of_area": null, "strongest_line_efficiency_1e-9_per_cm_per_sr": null, "total_efficiency_1e-9_per_cm_per_sr": null, "lines": [{"frequency_cm-1": 40, "symmetry": "B1g", "kinetic_energy_and_motion": "Ge 51%, Yb 45%"}, {"frequency_cm-1": 69, "symmetry": "B1g", "kinetic_energy_and_motion": "Co 51%, Ge 46%"}, {"frequency_cm-1": 78, "symmetry": "B3g", "kinetic_energy_and_motion": "Yb 97%"}, {"frequency_cm-1": 86, "symmetry": "Ag", "kinetic_energy_and_motion": "Yb 100%"}, {"frequency_cm-1": 104, "symmetry": "B3g", "kinetic_energy_and_motion": "Co 51%, Ge 48%"}, {"frequency_cm-1": 111, "symmetry": "B1g", "kinetic_energy_and_motion": "Yb 52%, Ge 48%"}, {"frequency_cm-1": 162, "symmetry": "Ag", "kinetic_energy_and_motion": "Ge 99%"}, {"frequency_cm-1": 198, "symmetry": "Ag", "kinetic_energy_and_motion": "Ge 59%, Co 41%"}, {"frequency_cm-1": 216, "symmetry": "B3g", "kinetic_energy_and_motion": "Ge 98%"}, {"frequency_cm-1": 268, "symmetry": "B1g", "kinetic_energy_and_motion": "Ge 55%, Co 45%; stretches Co–Ge"}, {"frequency_cm-1": 289, "symmetry": "B3g", "kinetic_energy_and_motion": "Ge 51%, Co 49%; stretches Co–Ge"}, {"frequency_cm-1": 315, "symmetry": "Ag", "kinetic_energy_and_motion": "Co 58%, Ge 42%; stretches Co–Ge"}], "optical_modes_by_where_symmetry_allows_them": {"Raman": "4Ag + 4B1g + 4B3g", "infrared": "3B1u + 3B2u + 3B3u"}}, "structure": {"cell": {"a": 4.166, "b": 16.548, "c": 4.063}, "sites": [["Yb", "4c", 0, 0.1087, 0.25], ["Co", "4c", 0, 0.319, 0.25], ["Ge", "4c", 0, 0.4548, 0.25], ["Ge", "4c", 0, 0.7505, 0.25]], "relaxed_in": "r²SCAN", "starting_structure": "a calculated one from the Materials Project"}, "ground_state": {"method": "r²SCAN", "program": "dft", "energy_above_hull_meV_per_atom": 13, "magnetic_order": "none"}, "notes_on_the_results": {"notes": ["In r²SCAN the crystal has no gap, so any laser would be in resonance.", "A separate calculation of its harmonic spectrum, by frozen waves, found no imaginary mode at its own wavevectors.", "The remaining notes are on the crystal's structure and ground state.", "Learned potentials relaxed some other structures of this formula and put them higher, and DFT didn't calculate them, so one may still be lower.", "Spin–orbit coupling takes the ground state's density of states at the Fermi level from 0.86 to 1.45 per eV per atom. So large a change may come from a sharp peak, and is then unreliable."]}, "run_times": {"this_property": ["r²SCAN DFPT Γ-point phonons with their ground state (8 atoms, 576 k-points): 28 min on 16 vCPUs (Intel Xeon)."]}}